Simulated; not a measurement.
{"formula": "Sc5Bi4Te", "space_group": "I4/m", "property": "surface energy and work function", "of": {"face": "(1 1 0)", "terminations": ["ScBi, with ScBi at 1.34 Å, ScBi at 2.66 Å and ScBi at 4.00 Å beneath it as cut", "ScTe, with ScBi at 1.33 Å beneath it as cut"]}, "method": {"name": "r²SCAN+rVV10 on a slab", "program": "dft", "known_error": "In our r²SCAN tests, work functions were 0.2 eV too low on average and up to 0.7 (37 faces of 16 crystals), and five elements' mean surface energies within 21% of measurement; compounds' are untested."}, "notes": ["The surface stress is rough: in our test on one face of a metal, it went from 0.8 to 1.9 N/m with the mesh and the thickness.", "The cut breaks 10.1 Sc–Bi (2.97 Å) and 5.0 Sc–Te (2.99 Å) bonds per nm², for the two new faces together.", "The slab's two sides differ, so its energy and stress are their means, and any pair of numbers is in the order of the terminations.", "The slab is bare and stoichiometric. A learned potential (PET-OMat) chose its cut and starting positions, from which r²SCAN+rVV10 relaxed it, with its middle held. A reconstruction may have been missed, and no other thickness was tried.", "The values leave out spin–orbit coupling."], "values": {"mean_surface_energy_J_per_m2": 0.91, "work_function_eV": [4.04, 3.27], "mean_tensile_surface_stress_averaged_over_directions_N_per_m": 0.8, "outer_atoms_move_out_from_slab_middle_A": [{"Sc": -0.25, "Bi": 0.22}, {"Sc": -0.32, "Te": 0.12}]}, "structure": {"cell": {"a": 9.421, "c": 5.958}, "sites": [["Sc", "2a", 0, 0, 0], ["Sc", "8h", 0.1986, 0.3992, 0], ["Bi", "8h", 0.1, 0.7006, 0], ["Te", "2b", 0, 0, 0.5]], "relaxed_in": "r²SCAN+rVV10", "starting_structure": "a calculated one from the Alexandria database", "slab": {"atoms": 20, "thickness_A": 13.3, "surface_cell": {"a": 5.96, "b": 7.3, "gamma": 65.9}}}, "ground_state": {"method": "r²SCAN+rVV10", "program": "dft", "energy_above_hull_meV_per_atom": 8, "magnetic_order": "none"}, "notes_on_the_results": {"notes": ["Another cut of this face gives 0.92 J/m²."]}, "run_times": {"this_property": ["The learned potential PET-OMat, first guess at the structure, which DFT may not use (10 atoms): 12 s on 4 vCPUs (AMD EPYC).", "The learned potential PET-OMat, screening and relaxations of candidate slabs, 4 runs (at most 112 atoms): from 43 s (1 face) to 5.4 min (14 faces) on 16 vCPUs (AMD EPYC), summing to 8.2 min.", "r²SCAN+rVV10 relaxation in a fixed cell (40 atoms, 21 k-points, cell with vacuum, 4 steps): 52 s on 16 vCPUs (AMD EPYC).", "r²SCAN+rVV10 single point (40 atoms, 40 k-points, cell with vacuum): 92 s on 16 vCPUs (Intel Xeon).", "r²SCAN+rVV10 single point (10 atoms, 880 k-points): 2.1 min on 4 vCPUs (Intel Xeon Platinum 8488C).", "r²SCAN+rVV10 relaxation in a fixed cell (20 atoms, 49 k-points, cell with vacuum, 5 steps): 5 s on one H100 GPU.", "r²SCAN+rVV10 relaxation in a fixed cell, 3 runs (cell with vacuum): from 41 s (40 atoms, 21 k-points, 4 steps) to 1.9 min (60 atoms, 14 k-points, 5 steps) on 16 vCPUs (AMD EPYC), summing to 3.5 min.", "r²SCAN+rVV10 single point, 4 runs: from 40 s (10 atoms, 10×10×10 k-mesh) to 2.4 min (20 atoms, 100 k-points, cell with vacuum) on 4 vCPUs, summing to 7.4 min.", "r²SCAN+rVV10 single point, 3 runs: from 1.7 min (60 atoms, 30 k-points, cell with vacuum) to 2.4 min (40 atoms, 50 k-points, cell with vacuum) on 16 vCPUs, summing to 6.2 min.", "r²SCAN+rVV10 single point (20 atoms, 420 k-points): 6 s on one H100 GPU.", "Together these used 6.1 vCPU-hours and 11 s of an H100.", "These runs were for 5 cuts of its faces together."]}}